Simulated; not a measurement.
{"formula": "Ag6MoBr12", "space_group": "R-3", "property": "relaxed structure and formation energy", "method": {"name": "r²SCAN+rVV10", "program": "dft"}, "notes": ["The hull is built from a list of measured and predicted phases of these elements, in the same method. Most of those were relaxed by a learned potential and then loosely by DFT, which in a few left the potential's cell as it was.", "In our tests the cohesive energies of 22 transition metals missed by 0.4 eV per atom on average, and a compound carries its elements' errors in proportion.", "A label such as Br1 counts that element's sites, in the structure's order.", "Our list of phases has no other structure of this formula, so none was compared.", "Without a U, r²SCAN+rVV10 can turn an insulating oxide or halide with moments into a metal.", "r²SCAN+rVV10 can give a metal moments that are too large, or that the real one lacks, and can choose the wrong order."], "caution": "Some of these results are doubtful; see the notes after them.", "structure": {"cell": {"a": 12.026, "c": 12.139}, "sites": [["Ag", "18f", 0.0197, 0.2567, 0.6174], ["Mo", "3a", 0, 0, 0], ["Br", "18f", 0.0075, 0.2055, 0.38], ["Br", "18f", 0.0248, 0.1799, 0.8802]], "relaxed_in": "r²SCAN+rVV10", "before_relaxation": {"source": "a calculated one from the Alexandria database", "space_group": "R-3", "cell": {"a": 11.511, "c": 16.352}, "sites": [["Ag", "18f", 0.0317, 0.2539, 0.6559], ["Mo", "3a", 0, 0, 0], ["Br", "18f", 0.014, 0.2155, 0.3959], ["Br", "18f", 0.0536, 0.1987, 0.9117]]}}, "values": {"formation_energy_eV_per_atom": -0.444, "energy_above_hull_meV_per_atom": 28, "cohesive_energy_eV_per_atom": 2.7, "band_gap_eV": 0.0, "states_at_fermi_level_per_eV_per_atom": 0.25, "unenhanced_sommerfeld_coefficient_mJ_per_K2_per_mol_of_atoms": 0.58, "density_g_per_cm3": 5.58, "volume_Å3_per_atom": 26.68, "magnetic_order": "ferrimagnetic", "kind_of_order_is_decided_in_this_method": false, "net_moment_μB_per_formula_unit": 0.05, "dimensions_of_bonding": 3, "is_polar": false, "nearest_neighbours_Å": {"Mo–Br": 2.5, "Ag–Br": 2.66}, "neighbours": {"Ag": "6 Br (5 at 2.66 to 2.94 and 1 at 3.33 Å) [1 more Br at 3.78 Å]", "Mo": "6 Br at 2.50 Å [MoBr₆ octahedron]", "Br1": "4 Ag (2 at 2.66, 1 at 2.83 and 1 at 2.94 Å)", "Br2": "1 Mo at 2.50 Å and 2 Ag at 2.79 and 3.33 Å"}, "lowest_mixture_of_other_formulas": [{"formula": "Ag5Br6", "space_group": "C2/m", "share_of_atoms": 0.695, "formation_energy_eV_per_atom": -0.418, "structure_is_from": "Alexandria"}, {"formula": "MoBr5", "space_group": "P-1", "share_of_atoms": 0.284, "formation_energy_eV_per_atom": -0.581, "structure_is_by_analogy": true}, {"formula": "MoBr3", "space_group": "Pmmn", "share_of_atoms": 0.021, "formation_energy_eV_per_atom": -0.77, "structure_is_from": "the Materials Project"}], "energy_above_that_mixture_meV_per_atom": 28}, "notes_on_the_results": {"notes": ["DFT reaches this structure both by itself and after a learned potential has taken the relaxation's first steps. No distortion of lower symmetry was looked for, except any that an order of spins or orbitals brings, so the crystal may be unstable against one.", "The states at the Fermi level are averaged over about 0.1 eV. Its bands overlap so little that this average may be what gives it most of them, so they and the Sommerfeld coefficient are only rough.", "The crystal's relaxation moved far from the starting structure.", "Through its 6 Br, Ag shares edges with 5 Ag, and corners with 4 Ag (Ag–Br–Ag 121 to 140°) and 2 Mo. Through its 6 Br, Mo shares corners with 12 Ag.", "The crystal's strongest bonds, judged by their lengths, formed layers before its relaxation, and now form a three-dimensional network. A bond that joins them, Ag–Br, has shortened from 4.27 to 2.94 Å.", "The formation energy is relative to fcc Ag, bcc Mo and solid Br₂.", "The magnetic order is undecided, since the lowest states are too close to rank with confidence.", "It has no gap, as the valence and conduction bands overlap, by at least 0.18 eV."], "on_the_method": {"known_error": "On compounds with a large volume per atom in our tests, it missed measured formation enthalpies by 0.06 eV per atom and volumes by 1.7% on average. Its competing phases and elements may have used any of our builds. Put on one zero, their energies agreed within 0.13 meV per atom in nine of ten, but about one magnetic run in fifty ended in another state."}}, "run_times": {"relaxation_and_ground_state": ["The learned potential PET-MAD, first guess at the structure, which DFT may not use (19 atoms): 13 s on 4 vCPUs (Intel Xeon).", "r²SCAN+rVV10 single point, 27 runs: from 4 s (19 atoms, 54 k-points, light settings) to 78 s (38 atoms, 80 k-points, spin-polarised) on 16 vCPUs, summing to 5.6 min.", "r²SCAN+rVV10 relaxation, 4 runs (19 atoms): from 8 s (54 k-points, spin-polarised, 2 steps) to 27 s (32 k-points, spin-polarised, 11 steps) on 16 vCPUs (AMD EPYC), summing to 60 s.", "r²SCAN+rVV10 single point with band energies, 4 runs (19 atoms, 160 k-points, spin-polarised): from 22 s (bands at 38 k-points) to 27 s (bands at 90 k-points) on 16 vCPUs (AMD EPYC), summing to 97 s.", "Together these used 2.2 vCPU-hours."]}}